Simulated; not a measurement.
{"formula": "Cs2CrPu3O12", "space_group": "R-3m", "property": "band gap", "method": {"name": "HSE06, without phonons or spin–orbit coupling", "program": "dft", "known_error": "We have no test on such magnets, and in our tests on four magnetic dioxides of actinides HSE06 missed the measured gap by 0.3 eV on average."}, "notes": ["HSE06 can hold up moments and open a false gap in a compound that is really a metal, as many with one d electron or a mixed valence are.", "Spin–orbit coupling, which is left out, splits a partly filled f shell, and may change this gap markedly.", "The remaining notes are on the crystal's structure and ground state.", "A partly filled 5f shell has several states in r²SCAN, and a calculation can end in one that is up to 0.1 eV per atom above the lowest, with another gap and another ranking of the magnetic orders.", "r²SCAN puts the filled 5f levels of plutonium too high and the empty ones too low, so the real gap may be much wider than r²SCAN's, as it was by 1.5 to 2 eV in our tests of three dioxides.", "r²SCAN can choose the wrong magnetic order, or give one to a crystal that really has none."], "caution": "The crystal's structure or ground state is in some doubt; see the notes after the results.", "structure": {"cell": {"a": 7.811, "c": 17.342}, "sites": [["Cs", "6c", 0, 0, 0.3725], ["Cr", "3a", 0, 0, 0], ["Pu", "9d", 0.5, 0, 0.5], ["O", "18h", 0.1191, 0.8809, 0.9379], ["O", "18h", 0.127, 0.873, 0.1965]], "relaxed_in": "r²SCAN", "starting_structure": "a calculated one from the Alexandria database"}, "values": {"band_gap_eV": 1.9, "gap_type": "direct", "valence_top_at": "Γ", "conduction_bottom_at": "Γ", "least_direct_gap_eV": 1.9, "band_gap_with_spin_orbit_eV": null}, "ground_state": {"method": "r²SCAN", "program": "dft", "energy_above_hull_meV_per_atom": 134, "band_gap_eV": 0.55, "band_gap_with_spin_orbit_eV": 0.49, "magnetic_order": "ferromagnetic"}, "notes_on_the_results": {"notes": ["Both edges belong to the majority spin.", "HSE06 with spin–orbit coupling isn't set up here for magnets. The change that the coupling makes in r²SCAN would leave a gap of 1.84 eV, but what it does to this partly filled shell there needn't hold in HSE06.", "The remaining notes are on the crystal's structure and ground state.", "The ground state's moments on plutonium are the spins alone, without the orbital moments that spin–orbit coupling brings. The real moments on plutonium, and their order, may be quite different, or they may vanish.", "A distortion to a lower symmetry strains the crystal by up to 0.9% and shifts atoms by up to 0.08 Å, which is averaged out in the structure that is given."]}, "run_times": {"this_property": ["HSE06 single point with band energies, 2 runs (18 atoms, 3×3×3 k-mesh, bands at 5 k-points, spin-polarised): 6.4 to 14 min each on 16 vCPUs.", "PBEsol+U single point, 2 runs (18 atoms, 2×2×2 k-mesh, spin-polarised): 31 to 40 s each on 4 vCPUs (Intel Xeon).", "PBEsol+U search for the lowest filling of the orbitals (18 atoms, 2×2×2 k-mesh, spin-polarised, light settings): 3.1 min on 4 vCPUs (Intel Xeon).", "Together these used 5.7 vCPU-hours."]}}